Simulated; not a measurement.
{"formula": "Sr2Zn(SeO3)3", "space_group": "P-1", "property": "spin–orbit splittings at the band edges", "method": {"name": "r²SCAN with spin–orbit coupling", "program": "dft", "known_error": "In our tests on 11 semiconductors with no atom heavier than tellurium, r²SCAN's split-off energies were typically 5% under the measured ones (in Carrier and Wei, arXiv:cond-mat/0403409), while its gaps are usually too narrow, and its spin splittings have had only one test against measurement (Sakano et al., arXiv:1205.3005)."}, "notes": ["The bands, and so the gap, were made self-consistent with spin–orbit coupling, with no atom moved.", "The crystal has an inversion, which with time reversal keeps every level twofold, so no band's spins are split.", "Coordinates of k are in the reciprocal axes of the conventional cell.", "The remaining notes are on the crystal's structure and ground state.", "The gap in r²SCAN is typically 20 to 30% too narrow, by our tests."], "structure": {"cell": {"a": 7.362, "b": 7.619, "c": 8.743, "alpha": 103.23, "beta": 105.37, "gamma": 95.38}, "sites": [["Sr", "2i", 0.1243, 0.4828, 0.306], ["Sr", "2i", 0.2541, 0.9128, 0.11], ["Zn", "2i", 0.4107, 0.6599, 0.7464], ["Se", "2i", 0.1366, 0.9155, 0.7042], ["Se", "2i", 0.2635, 0.3626, 0.912], ["Se", "2i", 0.4038, 0.2108, 0.5443], ["O", "2i", 0.0093, 0.1245, 0.1811], ["O", "2i", 0.0244, 0.2984, 0.8547], ["O", "2i", 0.1321, 0.6973, 0.5955], ["O", "2i", 0.2734, 0.5902, 0.9135], ["O", "2i", 0.3236, 0.3597, 0.1136], ["O", "2i", 0.3327, 0.4205, 0.5698], ["O", "2i", 0.3538, 0.9448, 0.8482], ["O", "2i", 0.3731, 0.748, 0.3275], ["O", "2i", 0.4365, 0.1824, 0.356]], "relaxed_in": "r²SCAN", "starting_structure": "a guess, made by putting other elements into another crystal's structure, and relaxing or resizing it with learned potentials"}, "values": {"r²SCAN_gap_without_the_coupling_eV": 4.41, "r²SCAN_gap_with_the_coupling_eV": 4.41, "valence_top_at": "zone-boundary point k = (0, 0.5, −0.5)", "conduction_bottom_at": "near k = (0.5, −0.42, 0)", "valence_spin_splitting_meV": 0, "valence_spin_splitting_coefficient_α_eV_Å": 0, "conduction_spin_splitting_meV": 0, "conduction_spin_splitting_coefficient_α_eV_Å": 0}, "ground_state": {"method": "r²SCAN", "program": "dft", "energy_above_hull_meV_per_atom": 0, "magnetic_order": "none"}, "notes_on_the_results": {"notes": ["Without the coupling, neither edge is a threefold level that lies clear of the other bands, so no split-off energy is given."]}, "run_times": {"this_property": ["r²SCAN+SOC single point with band energies (30 atoms, 3×3×3 k-mesh, with a search for the band edges over many further k-points): 38 s on 16 vCPUs (AMD EPYC)."]}}